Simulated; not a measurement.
{"formula": "Ba2AlNbO6", "space_group": "R-3m", "property": "band gap under pressure", "method": {"name": "r²SCAN, from cells of slightly less and more volume with the shape and atoms relaxed, at 0 K", "program": "dft", "known_error": "In our tests of r²SCAN on nine mostly stiff crystals without moments, the gap's dE/d ln V was on average 1.0 eV from the measured one and its dE/dP 7 meV per GPa, though a soft crystal's error per GPa can be many times that."}, "notes": ["The remaining notes are on the crystal's structure and ground state.", "In a wide-gap oxide of Ti, V, Nb, Ta, Mo or W, the gap in r²SCAN is typically 0 to 15% below the measured edge of absorption, by our tests."], "values": {"gap_slope_with_pressure_meV_per_GPa": 7.5, "gap_slope_with_log_volume_eV": -1.05, "least_direct_gap_slope_with_log_volume_eV": -1.05, "hydrostatic_bulk_modulus_GPa": 140}, "structure": {"cell": {"a": 5.757, "c": 28.102}, "sites": [["Ba", "6c", 0, 0, 0.1323], ["Ba", "6c", 0, 0, 0.2822], ["Al", "3a", 0, 0, 0], ["Al", "3b", 0, 0, 0.5], ["Nb", "6c", 0, 0, 0.4064], ["O", "18h", 0.1486, 0.8514, 0.4568], ["O", "18h", 0.163, 0.837, 0.0388]], "relaxed_in": "r²SCAN", "starting_structure": "a calculated one from the Alexandria database"}, "ground_state": {"method": "r²SCAN", "program": "dft", "energy_above_hull_meV_per_atom": 37, "band_gap_eV": 3.19, "magnetic_order": "none"}, "notes_on_the_results": {"notes": ["With 2% less and more volume (steps of 0.02 in ln V), and the shape and atoms relaxed, the pressure changes by +2.91 and −2.67 GPa, which is a bulk modulus of 140 GPa. Each 1% of volume changes a by 0.36% and c by 0.29%.", "The r²SCAN gap changes by +21 meV when squeezed and by −21 meV when stretched, so dE/d ln V is −1.05 eV and dE/dP is 7.5 meV per GPa.", "The gap stays direct, so the least direct gap has nearly the same slope.", "The remaining notes are on the crystal's structure and ground state.", "Another structure of this formula, one built by analogy with a form of Sr₂AlNbO₆, in space group Fm-3m, lies 27 meV per atom below the crystal."]}, "run_times": {"this_property": ["r²SCAN relaxation in a fixed cell, 5 runs (20 atoms, 196 k-points): from 12 s (5 steps) to 18 s (6 steps) on 16 vCPUs, summing to 69 s.", "r²SCAN single point with band energies, 3 runs (20 atoms, 32 k-points): from 10 s to 23 s (both of those: bands at 20 k-points) on 4 vCPUs, summing to 44 s.", "Together these used 21 vCPU-minutes."]}}